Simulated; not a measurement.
{"formula": "Cr4SiSe8", "space_group": "F-43m", "property": "electric field gradients and quadrupole couplings", "method": {"name": "r²SCAN", "program": "dft", "known_error": "In our tests on 74 crystals, none a known magnet or with a U, 83 quadrupole couplings lay typically 10% from the measured ones, but small ones can be far off, and in four salts with nearly degenerate d orbitals Fe's Mössbauer splittings were mostly 1.6 to 3 times too large."}, "notes": ["The gradients are for atoms at rest. Vzz is the tensor's principal value of largest size. A coupling is the size of eQVzz/h, for the isotope's tabulated quadrupole moment Q (Stone, IAEA, INDC(NDS)-0833, 2021). A site's number counts its element's sites in the structure's order.", "The gradients are those of the magnetic state, whose order, uneven filling of the orbitals or slight distortion can give a site a gradient or an asymmetry that the structure's symmetry forbids. Where it makes a site's atoms differ, the largest is given. An NQR line leaves out the hyperfine field of that order, which would split it.", "The remaining notes are on the crystal's structure and ground state.", "r²SCAN can choose the wrong magnetic order, or give one to a crystal that really has none."], "caution": "The crystal's structure or ground state is in some doubt; see the notes after the results.", "values": {"sites": {"Cr": {"Vzz_1e21_V_per_m2": -0.53, "asymmetry": 0.11, "Vzz_axis": "along ⟨111⟩", "isotope": "53Cr", "quadrupole_coupling_size_MHz": 1.91, "highest_NQR_line_MHz": 0.958}, "Si": {"Vzz_1e21_V_per_m2": 0.041, "asymmetry": 0.0}, "Se1": {"Vzz_1e21_V_per_m2": 30.0, "asymmetry": 0.01}, "Se2": {"Vzz_1e21_V_per_m2": -3.0, "asymmetry": 0.07}}}, "structure": {"cell": {"a": 10.414}, "sites": [["Cr", "16e", 0.3825, 0.3825, 0.3825], ["Si", "4a", 0, 0, 0], ["Se", "16e", 0.1294, 0.1294, 0.1294], ["Se", "16e", 0.6183, 0.6183, 0.6183]], "relaxed_in": "r²SCAN", "starting_structure": "a calculated one, made by putting other elements into a structure from the Materials Project or the Crystallography Open Database and relaxing it with the learned potential PET-OMat"}, "ground_state": {"method": "r²SCAN", "program": "dft", "energy_above_hull_meV_per_atom": 40, "magnetic_order": "antiferromagnetic"}, "notes_on_the_results": {"notes": ["Among the atoms of Cr, Vzz lies along 4 different directions.", "By Löwdin's projections, Cr's d orbitals hold 4.76 electrons, and dxy + dx²−y² − (dxz + dyz)/2 − dz² is −0.04, with z along the axis of Vzz. These counts move charge from anions to cations, so they compare only between sites with like neighbours, and to about 0.03 electron. A positive imbalance makes Vzz more positive, but uneven p orbitals, which aren't counted, often outweigh it.", "The remaining notes are on the crystal's structure and ground state.", "Without a U, the gap in r²SCAN of a compound with moments on an open d shell can be several times too narrow."]}, "run_times": {"this_property": ["r²SCAN single point with electric field gradients (26 atoms, 216 k-points, spin-polarised): 69 s on 16 vCPUs (AMD EPYC).", "r²SCAN single point (26 atoms, 216 k-points, spin-polarised): 1.9 min on 16 vCPUs (AMD EPYC).", "Together these used 48 vCPU-minutes."]}}